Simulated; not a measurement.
{"formula": "Zr2PdSb", "space_group": "P2_1/m", "property": "plasma frequency and Fermi velocity", "method": {"name": "r²SCAN", "program": "The DFT code and BoltzTraP2 26.3.1", "known_error": "In our tests on 28 metals, its plasma frequencies missed the measured ones by 13% in the median and were mostly too high, most of all in the magnets Fe and FeSn, at 1.7 and 2.6 times the measured."}, "notes": ["BoltzTraP2 interpolated the bands from 924 irreducible k-points. The sums over the Fermi surface are at 300 K, without spin–orbit coupling. The plasma frequency is Drude's, unscreened. All electrons are taken to have one mean free path λ, which isn't calculated. Correlations that make electrons heavier are left out."], "values": {"plasma_frequency_eV": 2.81, "rms_fermi_velocity_1e5_m_per_s": 3.13, "resistivity_times_mean_free_path_1e-16_ohm_m2": 21.0, "lowest_plasma_frequency_eV": 2.18, "highest_plasma_frequency_eV": 3.52, "resistivity_times_mean_free_path_along_best_axis_1e-16_ohm_m2": 14.4, "resistivity_times_mean_free_path_along_worst_axis_1e-16_ohm_m2": 31.9}, "structure": {"cell": {"a": 5.645, "b": 4.046, "c": 7.958, "beta": 111.11}, "sites": [["Zr", "2e", 0.1957, 0.25, 0.4321], ["Zr", "2e", 0.2227, 0.25, 0.9203], ["Pd", "2e", 0.6773, 0.25, 0.3099], ["Sb", "2e", 0.6696, 0.25, 0.795]], "relaxed_in": "r²SCAN", "starting_structure": "a calculated one from the Alexandria database"}, "ground_state": {"method": "r²SCAN", "program": "dft", "energy_above_hull_meV_per_atom": 93, "magnetic_order": "none"}, "notes_on_the_results": {"notes": ["The plasma frequency is 3.52 eV along b, 2.56 at 9° from a and 2.18 at 9° from the normal to the ab plane, with a root mean square of 2.81. On their own k-mesh, these sums have 0.66 states per eV and atom at the Fermi level.", "The resistivity times λ is 14.4 × 10⁻¹⁶ Ω m² along b, 23.5 at 11° from a and 31.9 at 11° from the normal to the ab plane, with a harmonic mean of 21.0."]}, "run_times": {"this_property": ["r²SCAN single point with band energies, 5 runs (8 atoms, 270 k-points): from 9 s (bands at 126 k-points) to 20 s (bands at 924 k-points) on 16 vCPUs, summing to 64 s.", "BoltzTraP2, band interpolation and Boltzmann transport, 3 runs (8 atoms, 6 bands): from 4 s (126 irreducible k-points) to 5 s (924 irreducible k-points) on 4 vCPUs (AMD EPYC), summing to 13 s.", "Together these used 18 vCPU-minutes."]}}